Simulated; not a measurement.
{"property": "adsorption energy", "adsorbate": "pyridine", "adsorbate_name": "pyridine", "adsorbate_formula": "C5H5N", "surface": "Cu(100), with half a layer of Cl in fourfold hollows (c(2×2))", "definition": "The energy of the slab with one adsorbate, less those of the relaxed clean slab and the free adsorbate, so that a negative one means binding. It has no zero-point, thermal or spin–orbit term.", "method": "Plane-wave PAW DFT, with a dipole correction and Gaussian smearing of 0.2 eV, extrapolated to none. r²SCAN+rVV10 relaxed the slabs at a cutoff of 570 eV with a shifted 2×2 mesh, and their energies are single points with a shifted 4×4 mesh. rev-vdW-DF2 and vdW-DF2 each relaxed the lowest structure and its references again, with no search of its own (so a looser form may be lower in it) and with the slab scaled to its own lattice, at 510 eV (570 for vdW-DF2). The free adsorbate is in a box, at Γ with 0.01 eV of smearing, relaxed from a conformer that the learned potential OrbMol chose. The DFT code's cutoffs are the middle of a smooth edge, and its single points have its search for lower electronic states. The slab's runs have no spin.", "slab": "The slab was cut from the bulk crystal, with 4 atomic layers. The lowest 2 are held at the bulk's places. Its cell has 64 Cu and 8 Cl, and one adsorbate on one side, which is 0.99 per nm².", "search": "The learned potential PET-MAD with D3 and another learned potential proposed poses from 240 starts and 64 further moves. DFT took a few steps in 10 trials, and went on to relax 4. The search was for the whole molecule, and didn't look for its reactions, whose products may lie much lower. Starts were put in contact, so a barrier may lie between the gas and a structure here.", "known_errors": "This sort of face wasn't checked against measurements. On others r²SCAN+rVV10 mostly bound small adsorbates too strongly, with mean errors of 23% for atoms, radicals and CO on bare metals, 31% for other molecules there and 41% on bare conducting compounds. Against the RPA on its own structures, on Cu, Ru, Mo and TiN, r²SCAN+rVV10 bound molecules more strongly by 0.42 eV on average (44%, in 38 cases), and atoms and radicals by 0.45 eV (12%, in 17). rev-vdW-DF2 did so by 21% and 13%. In 70 random cases, two searches that were at least as thorough as this one differed by over 0.05 eV in five (by up to 1.2 eV, or about 50%), and in a sixth only one of them found a minimum with the molecule whole. So a lower structure is missed in a few per cent or more. In 25 cases, 1.3 to 2 times the area moved the energy by 0.02 eV on average (1%), and 0.19 at most. On ten metallic faces two more held layers moved CO's and O's energies by 0.06 eV on average (2%), and by 0.13 at most.", "adsorption_energy_eV": {"r²SCAN+rVV10": -0.36, "rev-vdW-DF2": -0.33, "vdW-DF2": -0.34}, "agreement": "The 3 functionals agree on the sign. They span 0.03 eV, or 8% of r²SCAN+rVV10's value.", "in_r²SCAN+rVV10": {"geometry": {"about": "A bond here is a distance within 0.4 Å of the sum of two covalent radii, or 0.3 Å with H.", "binding": "No atom of it is within bonding distance of the surface, and it has no ordinary hydrogen bond.", "pair_that_comes_nearest_to_a_bond_ang": {"adsorbate C to surface Cl": 3.37}, "height_of_its_lowest_C_over_the_outermost_Cl_ang": 2.99, "largest_move_in_the_slab_but_for_H_ang": {"Cl": 0.05}, "shortest_distance_to_its_periodic_images_ang": 5.22}, "parts_of_the_energy_eV": {"straining_the_slab": 0.01, "straining_the_adsorbate": 0.0, "between_its_periodic_images_without_the_slab": -0.01, "joining_the_two_in_those_shapes": -0.36}, "rVV10's_term_within_the_whole_eV": -0.27, "bader_charges_e": {"net_on_the_adsorbate's_atoms": 0.01}, "dipole_of_the_free_adsorbate_debye": 2.27, "work_function_clean_and_covered_eV": [5.36, 5.33], "structure": {"about": "In Å, from the slab's nearest atom, with z along the outward normal.", "cell_ang": [[10.07, 0.0, 0.0], [0.0, 10.07, 0.0], [0.0, 0.0, 28.0]], "adsorbate": ["C 3.26 0.85 3.07", "C 3.85 2.11 3.17", "C 3.03 3.23 3.21", "N 1.70 3.17 3.14", "C 1.14 1.96 3.03", "C 1.87 0.78 2.99", "H 3.86 -0.04 3.04", "H 4.93 2.22 3.22", "H 3.46 4.22 3.29", "H 0.06 1.94 2.96", "H 1.37 -0.17 2.90"], "nearest_atoms_of_the_slab": ["Cl 0.00 0.00 0.00", "Cl 5.05 0.00 0.01", "Cl 2.53 2.51 -0.05", "Cl 5.04 5.03 0.01", "Cl 2.53 -2.51 0.01", "Cl -2.51 2.52 0.01", "Cl 0.01 5.03 0.00", "Cu 1.27 -1.26 -1.65", "Cu 1.27 1.26 -1.66", "Cu 3.79 1.26 -1.66"]}}, "as_the_other_functionals_relaxed_it": {"rev-vdW-DF2": {"lattice_longer_by_percent": 1.3, "distance_from_its_C_to_Cl_ang": 3.41}, "vdW-DF2": {"lattice_longer_by_percent": 5.4, "distance_from_its_N_to_Cl_ang": 3.38}}, "orbital_levels_from_the_vacuum_eV": {"about": "An empty level within 1.2 eV of the vacuum is left out.", "r²SCAN+rVV10": {"free_adsorbate": {"highest_filled": -6.22, "lowest_empty": -1.66}}}, "runs_below": "They are those on the slab with its adsorbate, and any that ran out of memory. The references' had like inputs, and are left out with their warnings. The first steps were stopped after six on purpose, which the DFT code can call a failure.", "run_times": ["relaxations with a learned potential, and not DFT (83 atoms): 51 s on one shared H100.", "search for poses with the learned potential PET-MAD-S 1.6.0 and D3 (83 atoms): 891 s on 16 vCPUs (Intel Xeon).", "r²SCAN+rVV10 first steps from several poses in the DFT code, 3 runs (83 atoms): 900 to 1,321 s each on 8 vCPUs (AMD EPYC, Intel Xeon).", "r²SCAN+rVV10 relaxation, 4 runs (83 atoms): 128 to 1,151 s each on 8 vCPUs (AMD EPYC, Intel Xeon).", "r²SCAN+rVV10 single point, 4 runs (83 atoms): 273 to 940 s each on 16 vCPUs (AMD EPYC, Intel Xeon).", "rev-vdW-DF2 relaxation (83 atoms): 1,853 s on 8 vCPUs (Intel Xeon).", "rev-vdW-DF2 single point (83 atoms): 148 s on 16 vCPUs (Intel Xeon).", "vdW-DF2 relaxation (83 atoms): 1,398 s on 8 vCPUs (Intel Xeon).", "vdW-DF2 single point (83 atoms): 121 s on 16 vCPUs (AMD EPYC)."]}